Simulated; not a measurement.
{"formula": "C16H18Br2N2NiO2S4", "space_group": "P-1", "property": "Bader charges", "method": {"name": "r²SCAN+rVV10, with Bader's analysis of the density", "program": "our DFT code", "known_error": "In our tests on over 100 crystals, our DFT code's and VASP's mean charges of an element differed by 0.01 e in the median, and by about 0.3 e at most, in perchlorates, where our DFT code's match a calculation with all the electrons."}, "notes": ["Sites are numbered by element in the order of the structure's list, and are given only where an element's atoms differ by 0.05 e or more.", "A Bader charge is not an oxidation state: in a salt it's usually smaller, and in an alloy it also counts how the atoms share the space.", "Our own script averages the atoms' charges, and gives any maximum of the density on a bond between two like atoms of a non-metal or metalloid to those atoms.", "The remaining notes are on the crystal's structure and ground state.", "Without a U, the gap in r²SCAN+rVV10 of a compound with moments on an open d shell can be several times too narrow.", "r²SCAN+rVV10 can choose the wrong magnetic order, or give one to a crystal that really has none."], "caution": "The crystal's structure or ground state is in some doubt; see the notes after the results.", "structure": {"cell": {"a": 6.658, "b": 9.028, "c": 9.625, "alpha": 75.61, "beta": 72.66, "gamma": 79.24}, "sites": [["N", "2i", 0.0592, 0.2286, 0.9191], ["H", "2i", 0.1846, 0.7188, 0.1832], ["H", "2i", 0.1455, 0.8378, 0.5369], ["H", "2i", 0.1832, 0.6478, 0.7543], ["H", "2i", 0.3031, 0.9862, 0.4318], ["H", "2i", 0.3043, 0.1975, 0.0171], ["H", "2i", 0.3979, 0.465, 0.912], ["H", "2i", 0.4096, 0.7642, 0.3071], ["H", "2i", 0.3811, 0.2178, 0.6239], ["H", "2i", 0.4488, 0.6376, 0.4722], ["Ni", "1a", 0, 0, 0], ["C", "2i", 0.0156, 0.5233, 0.2256], ["C", "2i", 0.0566, 0.6742, 0.165], ["C", "2i", 0.15, 0.5301, 0.7997], ["C", "2i", 0.2173, 0.2793, 0.9462], ["C", "2i", 0.2586, 0.9163, 0.7394], ["C", "2i", 0.2679, 0.4285, 0.8881], ["C", "2i", 0.3071, 0.868, 0.4958], ["C", "2i", 0.4556, 0.7559, 0.4086], ["O", "2i", 0.3869, 0.8634, 0.6226], ["S", "2i", 0.0004, 0.0182, 0.2465], ["S", "2i", 0.3639, 0.9107, 0.8809], ["Br", "2i", 0.1947, 0.3905, 0.3361]], "relaxed_in": "r²SCAN+rVV10", "starting_structure": "a measured one from the Crystallography Open Database"}, "values": {"mean_charges_e": {"N": -1.31, "H": 0.06, "Ni": 0.98, "C": 0.19, "O": -1.14, "S": -0.04, "Br": -0.05}, "charges_of_unlike_sites_e": {"H1": 0.09, "H2": 0.06, "H3": 0.1, "H4": 0.07, "H5": 0.11, "H6": 0.08, "H7": 0.02, "H8": 0.03, "H9": 0.01, "C1": -0.1, "C2": 0.59, "C3": 0.01, "C4": 0.53, "C5": 0.08, "C6": -0.01, "C7": 0.39, "C8": 0.0}, "mean_basin_volumes_Å3": {"N": 11.9, "H": 6.6, "Ni": 10.1, "C": 9.9, "O": 12.9, "S": 28.7, "Br": 38.7}}, "ground_state": {"method": "r²SCAN+rVV10", "program": "our DFT code", "energy_above_hull_meV_per_atom": 265, "magnetic_order": "ferromagnetic", "kind_of_order_is_decided_in_this_method": false}, "notes_on_the_results": {"notes": ["The remaining notes are on the crystal's structure and ground state.", "Its volume ends 6% smaller than in the measured structure from which it began. The calculation leaves out thermal and zero-point expansion.", "The magnetic order is undecided, since the lowest states are too close to rank with confidence.", "The gap depends on the order: in r²SCAN+rVV10 and on the same k-points, another state, with opposed spins and no net moment, has a gap that is 0.06 eV wider."]}, "run_times": {"this_property": ["Our DFT code, r²SCAN+rVV10 single point with Bader charges (45 atoms, 90 k-points, spin-polarised): 98 s on 16 vCPUs (AMD EPYC)."]}}